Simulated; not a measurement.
{"formula": "Sr2SnS4", "space_group": "Ama2", "property": "point defect", "of": {"defect": "Sn on S's site", "site": ["S", "8c", 0.0546, 0.2742, 0.1646]}, "method": {"name": "DD-RSH-CAM supercell at one k-point, with the atoms held where r²SCAN+rVV10 left them after a search in PBEsol, and corrected for its size", "program": "VASP 6.6.1, with our DFT code for the band gap and the permittivities, and pydefect 0.10.1 for the correction"}, "notes": ["Charges from +4 to −2 were calculated, in a supercell of 56 atoms whose images lie 12.3 Å apart. There, at one mean-value k-point, away from Γ, VASP relaxed 27 defect structures with PBEsol, and then, with r²SCAN+rVV10, the best at each charge that the defect held. A relaxation stops, often at its first step in the second functional, once it is predicted to gain under 4 meV more in the first or 8 meV in the second, and that gain is counted. One that runs out of steps may have up to 50 meV left. The size correction (after Kumagai and Oba) uses a static permittivity of 10.5 to 11.2 by axis. Of two sites it is on the one that is lowest at a charge of −2, by 0.45 eV in PBEsol. Its other charges were started only there, and on another site its levels may differ.", "VASP then ran DD-RSH-CAM on seven of the defect's structures and on the perfect cell, with the atoms held. Those are the states that were stable in r²SCAN or might become so, and the hybrid hasn't tested any other charge. The valence-band top is the perfect cell's highest level, moved by r²SCAN's step from its k-point to the true top, and the gap of 4.3 eV is DD-RSH-CAM's by our DFT code. These values leave out spin–orbit coupling, which narrows the ground state's gap by 0.02 eV. DD-RSH-CAM's share of exact exchange falls from 100% at short range to 21% at long range, which is the inverse of the crystal's electronic permittivity, and is half way between at 0.4 Å.", "The remaining notes are on the crystal's structure and ground state.", "The gap in r²SCAN+rVV10 is typically 20 to 30% too narrow, by our tests."], "caution": "Some of these results are doubtful; see the notes after them.", "structure": {"cell": {"a": 9.981, "b": 10.312, "c": 7.269}, "sites": [["Sr", "4a", 0, 0, 0], ["Sr", "4b", 0.25, 0.1912, 0.4607], ["Sn", "4b", 0.25, 0.2773, 0.9725], ["S", "4b", 0.25, 0.0701, 0.8145], ["S", "4b", 0.25, 0.4396, 0.7378], ["S", "8c", 0.0546, 0.2742, 0.1646]], "relaxed_in": "r²SCAN+rVV10", "starting_structure": "a measured one from the Crystallography Open Database"}, "values": {"host_band_gap_eV": 4.31, "stable_charges": [4, 3, 2, 0, -1, -2], "further_charges_may_be_stable": true, "transition_levels": [{"charges": "+4/+3", "above_valence_band_eV": 0.28, "below_conduction_band_eV": 4.03}, {"charges": "+3/+2", "above_valence_band_eV": 1.03, "below_conduction_band_eV": 3.29}, {"charges": "+2/0", "above_valence_band_eV": 2.7, "below_conduction_band_eV": 1.61}, {"charges": "0/-1", "above_valence_band_eV": 2.93, "below_conduction_band_eV": 1.39}, {"charges": "-1/-2", "above_valence_band_eV": 3.6, "below_conduction_band_eV": 0.72}]}, "ground_state": {"method": "r²SCAN+rVV10", "program": "our DFT code", "energy_above_hull_meV_per_atom": 20, "magnetic_order": "none"}, "notes_on_the_results": {"notes": ["As the Fermi level rises through the gap, the defect's charge goes from +4 to +3, then +2, then 0, then −1, then −2. (+4/+3) lies 0.28 eV above the valence-band top and 4.03 eV below the conduction-band bottom. (+3/+2) lies 1.03 eV above the valence-band top and 3.29 eV below the conduction-band bottom. (+2/0) lies 2.70 eV above the valence-band top and 1.61 eV below the conduction-band bottom. It takes more than one electron at once (negative U), and there the charge +1 lies 0.22 eV higher. (0/−1) lies 2.93 eV above the valence-band top and 1.39 eV below the conduction-band bottom. (−1/−2) lies 3.60 eV above the valence-band top and 0.72 eV below the conduction-band bottom.", "Counting from the valence-band top, the study from r²SCAN+rVV10's energies, in HSE06's gap of 3.6 eV, has (+3/+2) at 0.57 eV; (+2/0) at 2.16 eV; (0/−1) at 2.50 eV; (−1/−2) at 3.08 eV. That puts (+3/+2) 3.04 eV, (+2/0) 1.45 eV, (0/−1) 1.10 eV and (−1/−2) 0.53 eV below HSE06's conduction-band bottom.", "At a charge of −2, it has 1 S at 2.55 Å, 1 Sn at 2.74 Å and 1 Sr at 3.33 Å, where S had 1 Sn at 2.40 Å and 4 Sr at 3.03 to 3.41 Å (of which 3 Sr are now 3.41 to 3.69 Å away), and lies 0.5 Å off the site, and one S atom has moved 1.3 Å towards the defect's site. At a charge of −1, with one unpaired electron and 69% of the atoms' spin on one Sn, it has 1 S at 2.50 Å, 1 Sn at 2.78 Å and 1 Sr at 3.34 Å, where S had 1 Sn at 2.40 Å and 4 Sr at 3.03 to 3.41 Å (of which 3 Sr are now 3.60 to 3.80 Å away), and lies 0.7 Å off the site, and one S atom has moved 1.3 Å towards the defect's site. At a charge of 0, it has 2 S at 2.47 to 3.00 Å, 1 Sn at 2.95 Å and 1 Sr at 3.43 Å, where S had 1 Sn at 2.40 Å and 4 Sr at 3.03 to 3.41 Å (of which 3 Sr are now 3.98 to 4.53 Å away), and lies 1.8 Å off the site, and one S atom has moved 1.2 Å towards the defect's site. At a charge of +2, it has 3 S at 2.60 to 2.74 Å and 1 Sr at 3.60 Å, where S had 1 Sn at 2.40 Å and 4 Sr at 3.03 to 3.41 Å (of which 3 Sr are now 3.91 to 5.28 Å away and 1 Sn is now 3.39 Å away), and lies 2.5 Å off the site, and one Sr atom has moved 0.8 Å away from the defect's site. At a charge of +3, with one unpaired electron and 41% of the atoms' spin on one Sn, it has 3 S at 2.54 to 2.70 Å, where S had 1 Sn at 2.40 Å and 4 Sr at 3.03 to 3.41 Å (of which 4 Sr are now 3.60 to 5.37 Å away and 1 Sn is now 3.60 Å away), and lies 2.6 Å off the site, and one Sr atom has moved 0.8 Å away from the defect's site.", "It didn't settle on every site, so a lower one may have been missed. That near the valence-band top, and at so high a charge, (+4/+3) may not lie in the gap at all, given the error of the correction for the cell's size.", "No charge more positive than +4 was calculated, though it may reach one, so a level may be missing. At a charge of +2 and +3 it has moved so far that it is really an interstitial beside a vacancy. Only the nearest neighbours are listed, so longer bonds may be left out.", "In the study in r²SCAN, the last hole at a charge of +4 is bound hardly more deeply, if at all, than one that traps itself in the perfect crystal, which gains 0.26 eV with its self-interaction avoided. So it may belong or pass to the host, and that charge may not be stable. In the study in r²SCAN, the last electron at a charge of −2 is bound hardly more deeply, if at all, than one that traps itself in the perfect crystal, which gains 0.57 eV with its self-interaction avoided. So it may belong or pass to the host, and that charge may not be stable."], "on_the_method": {"known_error": "This sort of defect wasn't checked systematically, but donors' levels deeper than 0.1 eV were 0.4 eV from measured ones on average, and anion vacancies' 0.2 eV."}}, "run_times": {"this_property": ["Our DFT code, r²SCAN DFPT permittivity and Born charges with their ground state (14 atoms, 32 k-points, further k-points of its own for the field's response): 15 s on 16 vCPUs (AMD EPYC).", "Our DFT code, RPA@r²SCAN dielectric matrix at one q-point with its ground state (14 atoms, 3 k-points, 1,560 empty bands, 150 eV screening cutoff): 67 s on 16 vCPUs (AMD EPYC).", "Our DFT code, DD-RSH-CAM single point (14 atoms, 18 k-points): 62 s on 16 vCPUs (AMD EPYC).", "Our DFT code, DD-RSH-CAM's screened stand-in single point with band energies (14 atoms, 18 k-points, bands at 2 k-points): 53 s on 16 vCPUs (AMD EPYC).", "Our DFT code, r²SCAN single point, 2 runs (14 atoms): 14 s (32 k-points) and 26 s (108 k-points) on 4 vCPUs (AMD EPYC).", "Our DFT code, r²SCAN single point with band energies (14 atoms, 32 k-points, bands at 55 k-points): 16 s on 16 vCPUs (AMD EPYC).", "Our DFT code, r²SCAN single point with band energies (14 atoms, 32 k-points, bands at 15 k-points): 21 s on 4 vCPUs (AMD EPYC).", "Our DFT code, HSE06 single point with band energies (14 atoms, 18 k-points, bands at 2 k-points): 54 s on 16 vCPUs (AMD EPYC).", "Our DFT code, r²SCAN single point with band energies (14 atoms, 63 k-points, bands at 4 k-points): 15 s on 4 vCPUs (AMD EPYC).", "Our DFT code, r²SCAN DFPT Γ-point phonons, permittivity and Born charges with their ground state (14 atoms, 32 k-points, further k-points of its own for the field's response): 35 s on 16 vCPUs (AMD EPYC).", "pydefect, finite-size charge corrections, 34 runs: 2 to 3 s each on 4 vCPUs, summing to 74 s.", "Its runs, timed or not, include those on the perfect crystal, and the semilocal search for the defect's structures."]}}